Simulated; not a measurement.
{"formula": "CdZn3Te4", "space_group": "P-43m", "property": "core-level binding energy in X-ray photoemission", "of": {"line": "Cd 3d5/2"}, "method": {"name": "HSE06 without the valence electrons' spin–orbit coupling, with a core electron taken out of one atom in a supercell of 32 atoms, and the valence electrons relaxed (ΔSCF)", "program": "dft", "known_error": "In our tests without moments, this calculation in HSE06 put 15 measured lines of elements past Ti too low by 0.4 to 2.8 eV, so only differences between one element's crystals should be set against measurements."}, "notes": ["The hole leaves the supercell charged. The DFT code adds 0.27 eV for its periodic images, with the electrons' permittivity of 7.8 that it gives in r²SCAN.", "Counted from the valence band's top, an energy tells as much of that top as of the atom's charge, and a spectrum that is counted from the Fermi level would lie higher.", "If the valence band's top is mainly of the p states of Te, spin–orbit coupling would raise it, and the energy with it, by tenths of an eV.", "The energies are the calculation's own, with no measured line to set their scale. In the supercell, the DFT code's search for a lower state of the electrons was off. Satellites, vibrations and surfaces are left out.", "The remaining notes are on the crystal's structure and ground state.", "The gap in r²SCAN+rVV10 is typically 20 to 30% too narrow, by our tests.", "With spin–orbit coupling a gap in r²SCAN+rVV10 is usually too narrow, so it needn't be nearer the real one than the gap without."], "structure": {"cell": {"a": 6.192}, "sites": [["Cd", "1a", 0, 0, 0], ["Zn", "3c", 0, 0.5, 0.5], ["Te", "4e", 0.2598, 0.2598, 0.2598]], "relaxed_in": "r²SCAN+rVV10", "starting_structure": "an ordered model of a disordered alloy, made by putting other elements into a structure from the Materials Project or the Crystallography Open Database and relaxing it with the learned potential PET-OMat"}, "values": {"binding_energy_from_the_valence_band_top_eV": 402.2, "counted_from": "the valence band's top"}, "ground_state": {"method": "r²SCAN+rVV10", "program": "dft", "energy_above_hull_meV_per_atom": 11, "magnetic_order": "none"}, "notes_on_the_results": {"notes": ["The same calculation in plain r²SCAN gives 404.73 eV. Part of that difference is the core's own, and alike in all of the element's crystals."]}, "run_times": {"this_property": ["HSE06 single point (8 atoms, 32 k-points): 11 s on 16 vCPUs (AMD EPYC).", "r²SCAN DFPT permittivity and Born charges with their ground state (8 atoms, 5×5×5 k-mesh, 5×5×5 k-mesh for the density and further k-points of its own for the field's response): 21 s on 16 vCPUs (AMD EPYC).", "pydefect, image-charge correction: 2 s on 4 vCPUs (AMD EPYC).", "HSE06 ΔSCF core-level binding energy from a ground state and a spin-polarised core-hole run (32 atoms, 2×2×2 k-mesh): 11 min on 16 vCPUs (AMD EPYC).", "r²SCAN+rVV10 single point (8 atoms, 32 k-points): 6 s on 4 vCPUs (AMD EPYC).", "r²SCAN single point (8 atoms, 32 k-points): 6 s on 4 vCPUs (AMD EPYC).", "r²SCAN ΔSCF core-level binding energy from a ground state and a spin-polarised core-hole run (32 atoms, 2×2×2 k-mesh): 28 s on 16 vCPUs (AMD EPYC).", "Together these used 3.1 vCPU-hours."]}}